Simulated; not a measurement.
{"film": "amorphous In–Ga–Zn oxide (In:Ga:Zn = 1:3:6)", "defect": "one H in an oxygen vacancy", "series": "Single H atoms in oxygen vacancies in amorphous In–Ga–Zn oxide (In:Ga:Zn = 1:3:6), from site to site", "method": "Plane-wave PAW DFT in our DFT code, at the one k-point (¼, ¼, ¼) and at the film's own fixed lattice. r²SCAN found the structures, with the middle of a smooth cutoff at 330 eV in the searches and then at 540 eV. HSE06, DD-PBE0 and HISS are single points at those structures, at 510 eV. DD-PBE0 has 1/ε∞ = 0.288 of exact exchange, by the film's calculated ε∞, and HISS is a double range-separated hybrid. An even number of electrons was relaxed without spin, and then tested for a lower magnetic state in r²SCAN, but in the hybrids only at saddles with a narrow gap. \"HSE06, relaxed\" is no single point, but has each structure converged again in HSE06. At each charge DFT relaxed starting structures about the site, and for a full shell that stayed there a learned potential proposed more. The lowest form at the site was taken, which needn't be the lowest in the cell. Where hops were searched, it then settled, step by step, into any lower minimum that it reaches with its electrons kept, either over less than 0.2 eV or, if that minimum is no hop away, by a way no higher than its lowest hop. Values are for the settled form unless they say otherwise. Only forms with the H on metal were searched, and a hydroxyl beside trapped electrons may lie lower. Further electrons count as the defect's if a metal within 4.2 Å of the H has a good share of them, so their trap may be a new bond beside it. Some starts at −1 moved metals or an O by 1 to 3 Å to make room for one, and how fast such a form arises is unknown. The learned potential followed up only the first round of those starts, and only where that gave a new or lower form. A formation energy has the Fermi level at the conduction edge, counts O from ½O₂ and H from ½H₂ at rest, and has Kumagai and Oba's correction for a charge's images. A level (q/q′) is the Fermi level at which those charges tie. Levels are counted from the same method's conduction edge in the perfect cell, with its atoms at rest, so a negative one is in the gap and a positive one in the band. That edge is at Γ, from a 2×2×2 mesh. Electrons that spread over more than a quarter of the atoms are the band's, and give no value. Atoms' shares and charges, lengths and harmonic wavenumbers are r²SCAN's. A free energy adds the ideal gas and three modes for each atom that comes or goes, and no other change in the film's vibrations or edges. To see whether the glass itself had relaxed, each full shell's form was undone, with any missing O put back in the best of up to 25 holes. A form one hop away wasn't, and may include such a gain. It's the end of one of the lowest few hops, and others may end lower. In, Ga and Zn count as bonded to O within 2.65, 2.35 and 2.5 Å, and to H within 2.45, 2.2 and 2.25. A bond to O is broken or made if it passes that by 0.15 Å on both sides. Coordinates are in Å from the O, the vacant site, the H or the middle of two H.", "film's_making": "The film is modelled by 8 cubic, periodic and stoichiometric cells of 154 atoms, with no surface and no hydrogen of their own. A learned potential cooled each from a melt, at 10 K/ps from 1,900 to 700 K, at no pressure. r²SCAN relaxed the cells to zero pressure, though a cube keeps a shear stress of about 1 GPa, and aged them: it put a vacancy (neutral, and +2) or a proton at each O, or a hydride beside each metal atom, relaxed, undid that and relaxed again, and kept any form that was over 0.04 eV lower with no O–O or metal–metal bond. A wider search can still find lower ones. A sputtered or ALD film isn't made so, and its structure may differ.", "known_errors": "At 34 sites r²SCAN's search was repeated with twice the effort and another seed. Of their 60 forms, 49 kept their energy within 0.05 eV. Seven came out lower, by up to 0.4 eV (about 30% of r²SCAN's gap), and four higher, by up to 0.75. Forms in five compositions were relaxed again in cells eight times as large, in r²SCAN at the lower cutoff and with no new search. Some bare vacancies then gave their electrons to the band, and fell by 0.4 to 1.5 eV (30% of r²SCAN's gap or more), so the small cell can hold forms that a film wouldn't. They were all three neutral ones whose filled level lay within 0.3 eV of the conduction edge, three of 13 from there to 0.7, and seven of nine at +1 within 0.6, but none of 13 deeper forms. With electrons kept at the defect, 39 levels moved by 0.05 eV (root mean square; 4% of that gap), and 81 formation energies by 0.06, but 20 others, in which more than five atoms move over 0.5 Å, by 0.18 (15%). At the same structures, 16 r²SCAN levels differed in VASP by 0.04 eV, and 40 formation energies by 0.07 (root mean squares; 3 and 5% of the gap). From each method's conduction edge, 29 levels lay on average 0.57 eV higher in r²SCAN than in the RPA with G₀W₀'s edge, and 0.40 higher in HSE06 (19 and 14% of G₀W₀'s gap). DD-PBE0's and HISS's differed from the RPA's by 2 and 5% of it (root mean squares), though their gaps are 17% wider. Those tests were made before starts that rearrange the film were added at −1. With about twice the starts, that form's energy then stayed within 0.05 eV at 11 of 16 sites, fell at two, by up to 0.7 eV (about half of r²SCAN's gap), and rose at three, by up to 0.5. In cells eight times as large, 20 forms with two electrons trapped beside one H were relaxed again too. Five of the nine whose filled level lay over r²SCAN's conduction edge or within 0.3 eV of it gave them to the band, but none of 11 deeper ones. With their electrons kept, their levels moved by 0.05 eV (root mean square; 3% of r²SCAN's gap). ", "lab_check": "We found no measured thermodynamic level or formation energy of this defect in an amorphous film, so those and their trends with composition are unchecked. In crystalline ZnO, r²SCAN makes H on an O site a shallow donor, as is observed. Five of hydrogen's harmonic wavenumbers in crystalline ZnO and In₂O₃ were 5.3% from measured ones in r²SCAN (root mean square, with the stretches' anharmonicity taken out), which just misses our bar of 5%. This defect's two were 8% low and 5% high. HSE06's gap of amorphous InGaZnO₄ is 21% under measured ones, and DD-PBE0's and HISS's are 8 to 9% over.", "cell": {"atoms": "In7 Ga21 Zn42 O84", "side_Å": 12.38, "film's_density_g/cm³": 5.44}, "site": "cell 2, site 146 (GaZn2), an O that was chosen at random, apart from its cell's others", "that_O_in_the_perfect_film": {"its_metals_(and_how_many_O_each_has)": "Ga at 1.79 Å (4 O), Zn at 1.90 Å (4 O), Zn at 2.00 Å (4 O)", "Bader_charge_e": -1.3, "electron's_potential_energy_over_the_mean_at_O_eV": 0.17, "atoms_within_3.5_Å_xyz": "O 0.00 0.00 0.00; Ga 0.76 1.12 -1.18; Zn 0.36 -1.83 -0.35; Zn -0.29 -0.32 1.95; Zn -0.96 2.26 0.92; O 0.16 -2.20 1.75; O 1.12 2.25 1.40; O -2.22 -0.80 -1.78; O -1.59 1.06 2.32; O 0.09 2.84 -1.11; O 2.60 1.06 -1.19; O 2.40 -1.92 0.16; O 0.40 0.73 -2.98; Ga -3.10 0.44 -0.80; O -2.45 2.12 -0.52; O -0.39 -3.05 -1.55"}, "cell's_gap_eV": {"r²SCAN": 1.45, "HSE06": 2.64, "DD-PBE0": 3.71, "HISS": 3.54, "HSE06, relaxed": 2.67}, "calculated_static_permittivity_in_the_correction": 11.7, "charges": [{"charge": "+1", "starting_structures": "28", "hydrogen_is": "H on metal", "hydrogen": [{"nearest_O_Å": 2.728, "its_metals": "Ga at 1.63 Å (3 O), Zn at 1.74 Å (3 O)", "Bader_charge_e": -0.44}], "from_the_chosen_site_Å": 0.31, "film's_change": {"furthest_move": "Zn by 0.38 Å"}, "atoms_within_3.5_Å_xyz": "H 0.00 0.00 0.00; Ga 0.61 1.16 -0.97; Zn 0.27 -1.71 -0.08; Zn -0.60 -0.42 2.51; O -2.24 -0.69 -1.39; O 0.89 2.16 1.57; O 2.44 1.10 -0.95; O 0.02 -2.08 1.94; Zn -1.17 2.32 1.19; O 0.24 0.79 -2.76; O 2.23 -1.82 0.41; O -0.07 2.85 -0.87; O -0.52 -2.96 -1.23; O -1.74 1.04 2.54; Ga -3.29 0.51 -0.55; O -2.61 2.18 -0.23", "H's_wavenumbers_cm⁻¹": [1707, 936, 623], "formation_energy_eV": {"r²SCAN": 3.3, "HSE06": 3.43, "DD-PBE0": 3.94, "HISS": 4.1, "HSE06, relaxed": 3.45}, "of_which_the_images'_correction_in_r²SCAN_eV": 0.14, "a_lower_form_one_hop_away": {"hop": "from H on metal to a hydroxyl", "barrier_in_r²SCAN_eV": 0.97, "formation_energy_eV": {"r²SCAN": 2.67, "HSE06": 2.71, "DD-PBE0": 3.22, "HISS": 3.4, "HSE06, relaxed": 2.66}}, "to_add_for_a_free_energy_eV": {"for its O, against 0.2 bar of O₂": {"100 °C": -0.39}, "for its H, against 0.05 bar of H₂": {"100 °C": 0.32}, "note": "Those two gases can't be in equilibrium together. In H₂, water sets a far lower potential for O, which wasn't calculated."}}, {"charge": "0", "starting_structures": "6, of which 4 gave electrons to the conduction band", "hydrogen_is": "H on metal", "hydrogen": [{"nearest_O_Å": 2.433, "its_metals": "Zn at 1.59 Å (3 O), Zn at 1.73 Å (4 O), Ga at 2.13 Å (3 O)", "Bader_charge_e": -0.4}], "trapped_electrons": {"of_the_highest_filled_level": "Ga with 3 O has 27% (and gains 0.55 e), Zn with 3 O has 10% (and gains 0.20 e)", "closest_of_those_metals": "Ga–Zn at 2.72 Å, against 3.09 in the perfect film"}, "from_the_chosen_site_Å": 2.35, "film's_change": {"furthest_move": "O by 0.75 Å", "move_over_0.5_Å": "1 O and 1 Zn", "bonds_made": "1 Zn–O"}, "trapped_electrons'_Kohn–Sham_level_eV": {"r²SCAN": -0.34, "HSE06": -1.02, "DD-PBE0": -2.0, "HISS": -1.64, "HSE06, relaxed": -0.97}, "formation_energy_eV": {"r²SCAN": 4.64, "HSE06": 4.58, "DD-PBE0": 4.64, "HISS": 4.9, "HSE06, relaxed": 4.57}}, {"charge": "−1", "starting_structures": "63, of which 33 gave electrons to the conduction band, 6 went to another place or bonding and 1 trapped their charge elsewhere in the film", "hydrogen_is": "H on metal", "hydrogen": [{"nearest_O_Å": 2.411, "its_metals": "Zn at 1.62 Å (3 O), Zn at 1.69 Å (3 O)", "Bader_charge_e": -0.43}], "trapped_electrons": {"of_the_highest_filled_level": "Ga with 3 O has 19% (and gains 0.78 e), Zn with 3 O has 12% (and gains 0.38 e), Zn with 3 O has 7% (and gains 0.15 e)", "closest_of_those_metals": "Ga–Zn at 2.49 Å, against 3.09 in the perfect film"}, "from_the_chosen_site_Å": 2.94, "film's_change": {"furthest_move": "O by 0.79 Å", "move_over_0.5_Å": "1 O and 2 Zn", "bonds_broken": "1 Zn–O", "bonds_made": "1 Zn–O"}, "atoms_within_3.5_Å_xyz": "H 0.00 0.00 0.00; Zn -0.02 0.87 -1.37; Zn -0.79 0.26 1.46; O 2.02 -0.78 -1.06; O 1.23 -0.14 2.24; O -1.80 -1.43 1.22; Zn 2.24 -1.06 0.83; O -1.67 0.13 -2.17; O -1.07 2.57 -0.95; Ga -0.69 2.70 0.97; O 1.60 1.89 -1.95; O 1.21 2.87 0.86; Zn -1.35 -3.03 0.37; Zn -1.79 -1.83 -2.25", "H's_wavenumbers_cm⁻¹": [1766, 988, 531], "trapped_electrons'_Kohn–Sham_level_eV": {"r²SCAN": -0.51, "HSE06": -1.25, "DD-PBE0": -2.22, "HISS": -1.85, "HSE06, relaxed": -1.25}, "formation_energy_eV": {"r²SCAN": 4.64, "HSE06": 4.22, "DD-PBE0": 3.8, "HISS": 4.08, "HSE06, relaxed": 4.19}, "of_which_the_images'_correction_in_r²SCAN_eV": 0.13, "to_add_for_a_free_energy_eV": {"for its O, against 0.2 bar of O₂": {"100 °C": -0.39}, "for its H, against 0.05 bar of H₂": {"100 °C": 0.32}, "note": "Those two gases can't be in equilibrium together. In H₂, water sets a far lower potential for O, which wasn't calculated."}}], "level_(+1/−1)_from_the_conduction_edge_eV": {"r²SCAN": 0.67, "HSE06": 0.4, "DD-PBE0": -0.07, "HISS": -0.01, "HSE06, relaxed": 0.37}, "that_level_with_the_lower_forms_one_hop_away_eV": {"r²SCAN": 0.99, "HSE06": 0.76, "DD-PBE0": 0.29, "HISS": 0.34, "HSE06, relaxed": 0.76}, "stable_charge_at_the_conduction_edge,_before_any_hop": {"r²SCAN": "+1", "HSE06": "+1", "DD-PBE0": "−1", "HISS": "−1", "HSE06, relaxed": "+1"}, "those_methods_agree_on_it": false, "formation_energy_of_this_site's_vacancy_with_no_H,_before_any_settling_elsewhere,_by_charge_eV": {"+2": {"r²SCAN": 2.85, "HSE06": 3.12, "DD-PBE0": 4.07, "HISS": 4.08}, "0": {"r²SCAN": 3.41, "HSE06": 3.26, "DD-PBE0": 3.34, "HISS": 3.67, "HSE06, relaxed": 3.26}}, "energy_of_filling_it_from_H₂,_for_each_H,_with_electrons_at_the_conduction_edge_eV": {"from charge 0 to +1": {"r²SCAN": -0.12, "HSE06": 0.17, "DD-PBE0": 0.59, "HISS": 0.43, "HSE06, relaxed": 0.19}, "from charge +2 to +1": {"r²SCAN": 0.45, "HSE06": 0.31, "DD-PBE0": -0.13, "HISS": 0.01}}, "notes": ["At charge 0, in r²SCAN, the highest filled level lies over the conduction edge or within 0.6 eV of it, so in a larger cell the band may take its electrons.", "In DD-PBE0 and HISS, the other charge is the stable one after that hop."], "note_on_the_runs": "A run of rough relaxations has up to four, with the time of all and the steps of the longest.", "run_times": ["rough r²SCAN relaxations of a search, in our DFT code, 14 runs (154 atoms): 33 to 365 s each on 8 vCPUs (AMD EPYC).", "relaxations with a learned potential, and not DFT, 2 runs (154 atoms): 5 to 8 s each on one shared H100.", "rough r²SCAN relaxations of a search, in our DFT code, 21 runs (154 atoms): 116 to 1,055 s each on 4 vCPUs (AMD EPYC, Intel Xeon).", "r²SCAN relaxation and single point, in our DFT code, 3 runs (154 atoms): 127 to 413 s each on 8 vCPUs (AMD EPYC, Intel Xeon).", "single points in HSE06, DD-PBE0, HISS, with the search for lower states, in our DFT code, 2 runs (154 atoms): 33 to 35 s each on one H200.", "HSE06 relaxation and single point, in our DFT code, 2 runs (154 atoms): 18 to 37 s each on one H200.", "r²SCAN force constants by finite differences, in our DFT code, 3 runs (154 atoms): 149 to 153 s each on 8 vCPUs (AMD EPYC).", "single points in HSE06, DD-PBE0, HISS, with the search for lower states, in our DFT code, 2 runs (154 atoms): 42 to 89 s each on one H100.", "HSE06 relaxation and single point, in our DFT code, 2 runs (154 atoms): 28 to 62 s each on one H100.", "the molecule O₂ in each method, in our DFT code (2 atoms): 270 s on 8 vCPUs (AMD EPYC).", "the molecule H₂ in each method, in our DFT code (2 atoms): 46 s on one H200.", "r²SCAN relaxation and single point, in our DFT code (154 atoms): 11 s on one H200.", "single points in r²SCAN, HSE06, DD-PBE0, HISS, with the search for lower states, in our DFT code (154 atoms): 103 s on one H200.", "single points in HSE06, with the search for lower states, in our DFT code (154 atoms): 30 s on one H200."]}